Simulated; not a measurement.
{"formula": "KLaPdO3", "space_group": "C2/m", "property": "Seebeck coefficient against doping and temperature", "of": {"carriers": "electrons"}, "method": {"name": "Boltzmann equation at a constant relaxation time, on HSE06's bands with spin–orbit coupling, as our own script fitted them to its levels and r²SCAN's", "program": "The DFT code and BoltzTraP2 26.3.1", "known_error": "In our tests on 16 doped crystals with gaps under 1 eV in r²SCAN, it missed 66 measured coefficients by 20 μV/K in the median, and nine in ten by under 70."}, "notes": ["BoltzTraP2 interpolated the bands from 542 k-points that symmetry leaves distinct, and misses further points near the edges by about 1 meV.", "Each mass is that of one parabolic band with as many electrons and the same conductivity or Seebeck coefficient.", "While one sign of carrier conducts, the coefficient depends on how the relaxation time changes with energy, and not on its length. The second set of values has scattering in proportion to the density of states, which in doped crystals missed measurements by more, nearly always falling short, and sometimes had the wrong sign.", "The highest power factor is sought among the dopings of 10¹⁷ to 10²¹ per cm³ that give the coefficient the carriers' own sign, and leave the Fermi level within 0.5 eV of the gap.", "Doping only moves the Fermi level in the static crystal's bands, which is crude at 10²¹ per cm³. Phonon drag and polarons are left out, and whether the crystal can be so doped or so heated isn't calculated."], "caution": "Some of these results are doubtful; see the notes after them.", "structure": {"cell": {"a": 13.437, "b": 3.987, "c": 7.455, "beta": 105.69}, "sites": [["K", "4i", 0.1415, 0, 0.0654], ["La", "4i", 0.1504, 0, 0.5843], ["Pd", "4i", 0.4935, 0, 0.728], ["O", "4i", 0.0069, 0, 0.3028], ["O", "4i", 0.3338, 0, 0.6375], ["O", "4i", 0.3492, 0, 0.2132]], "relaxed_in": "r²SCAN", "starting_structure": "a measured one from the Crystallography Open Database"}, "values": {"net_doping_per_cm3": [1e+18, 1e+19, 1e+20, 1e+21], "seebeck_coefficient_microvolt_per_K": {"300 K": [-575, -377, -186, -49], "600 K": [-654, -456, -261, -90], "900 K": [-700, -501, -304, -120]}, "seebeck_coefficient_with_scattering_by_density_of_states_microvolt_per_K": {"300 K": [-536, -340, -158, -35], "600 K": [-620, -422, -228, -72], "900 K": [-671, -472, -277, -110]}, "seebeck_coefficient_by_axis_microvolt_per_K": {"best conducting": {"300 K": [-577, -379, -187, -49], "600 K": [-657, -459, -263, -91], "900 K": [-702, -503, -306, -121]}, "second": {"300 K": [-552, -354, -158, -20], "600 K": [-606, -408, -210, -42], "900 K": [-641, -443, -245, -59]}, "third": {"300 K": [-497, -300, -113, -102], "600 K": [-623, -426, -244, -120], "900 K": [-696, -498, -306, -121]}}, "conductivity_over_relaxation_time_1e18_per_ohm_m_s": {"300 K": [0.053, 0.53, 5.2, 47], "600 K": [0.05, 0.5, 5.0, 46], "900 K": [0.048, 0.48, 4.8, 45]}, "conductivity_over_relaxation_time_by_axis_1e18_per_ohm_m_s": {"best conducting": {"300 K": [0.15, 1.5, 15, 140], "600 K": [0.14, 1.4, 14, 130], "900 K": [0.14, 1.4, 14, 130]}, "second": {"300 K": [0.0088, 0.087, 0.81, 2.8], "600 K": [0.0063, 0.062, 0.58, 2.8], "900 K": [0.0047, 0.046, 0.44, 2.6]}, "third": {"300 K": [0.00062, 0.006, 0.042, 0.3], "600 K": [0.00036, 0.0036, 0.032, 0.33], "900 K": [0.00032, 0.0032, 0.031, 0.32]}}, "fermi_level_above_the_conduction_band_bottom_eV": {"300 K": [-0.11, -0.05, 0.02, 0.19], "600 K": [-0.27, -0.15, -0.02, 0.18], "900 K": [-0.45, -0.27, -0.09, 0.17]}, "conductivity_mass_in_electron_masses": {"300 K": [0.53, 0.53, 0.54, 0.6], "600 K": [0.56, 0.56, 0.57, 0.61], "900 K": [0.59, 0.59, 0.59, 0.63]}, "seebeck_mass_in_electron_masses": {"300 K": [1.9, 1.9, 1.8, 1.6], "600 K": [1.7, 1.7, 1.7, 1.6], "900 K": [1.6, 1.6, 1.6, 1.5]}, "highest_power_factor_over_relaxation_time_1e10_W_per_m_K2_s": {"300 K": 18, "600 K": 44, "900 K": 69}, "doping_at_that_power_factor_per_cm3": {"300 K": 2e+20, "600 K": 4e+20, "900 K": 6e+20}, "seebeck_coefficient_at_that_power_factor_microvolt_per_K": {"300 K": -153, "600 K": -152, "900 K": -160}, "gap_of_these_bands_eV": 2.19}, "ground_state": {"method": "r²SCAN", "program": "dft", "energy_above_hull_meV_per_atom": 0, "magnetic_order": "none"}, "notes_on_the_results": {"notes": ["The bands are r²SCAN's, corrected by a fit to HSE06's own levels at 39 k-points. Near the edges the fit misses a point that is left out of it by about 8 meV, on average.", "The bands have a gap of 2.19 eV, against a gap of 0.70 eV in r²SCAN with spin–orbit coupling. HSE06 places f bands only roughly, so these results would be unreliable if the narrow f bands of La lay near a band edge, which this calculation doesn't tell.", "Within 0.3 eV of their bottom, the conduction bands have minima at the zone-boundary point k = (1, 0, 0) (one valley) and at the zone-boundary point k = (1, 0, −0.5) (one valley, 0.17 eV higher). Here k is in the reciprocal axes of the conventional cell. Valleys with a barrier of under 15 meV between them count as one.", "The values without an axis are for grains of all orientations side by side. In so low a symmetry the axes are the conductivity's principal ones, which are found anew at each doping and temperature. It can conduct under 5% as well along the second and along the third as it does at best, so the coefficient there is of little use.", "The remaining notes are on the crystal's structure and ground state.", "In our tests on compounds of Rh, Ir, Pd, Pt or Au with oxygen or a halogen, so narrow a gap in r²SCAN was typically 45 to 65% narrower than HSE06's, which may itself be too wide."]}, "run_times": {"this_property": ["r²SCAN+SOC single point with band energies, 7 runs (12 atoms, 108 k-points): from 16 s (bands at 7 k-points) to 45 s (bands at 127 k-points) on 16 vCPUs (AMD EPYC), summing to 3.8 min.", "Gaussian-process model of a hybrid's correction to the bands, 3 runs: 2 to 4 s each on 4 vCPUs (AMD EPYC), summing to 9 s.", "HSE06+SOC single point with band energies, 2 runs (12 atoms, 25 k-points, light settings): 73 s (bands at 12 k-points) and 81 s (bands at 18 k-points) on 16 vCPUs (AMD EPYC).", "BoltzTraP2, band interpolation and Boltzmann transport (12 atoms, 9 bands, 542 irreducible k-points): 10 s on 4 vCPUs (AMD EPYC).", "BoltzTraP2, band interpolation and search for valleys (12 atoms, 9 bands, 542 irreducible k-points): 7 s on 4 vCPUs (AMD EPYC).", "Together these used 1.7 vCPU-hours."]}}